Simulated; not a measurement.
{"material": "ZrB₂ on Ge(001)", "family": "metallic compounds on silicon and germanium", "design": {"semiconductor": "Ge", "face": "(001)", "contact": "ZrB2"}, "name": "ZrB₂ on Ge(001)", "semiconductor": "Ge", "semiconductor_face": "(001)", "contact": "ZrB2", "contact_structure": "AlB₂ type", "contact_space_group": "P6/mmm", "spin": "none, so any magnetic order is left out", "terminating_element": null, "segregated_element": null, "method": "Periodic cells of alternating semiconductor and contact, each with two interfaces and its own orientation of the contact, which takes the strain. The learned potential PET-MAD chose each cell's endings and arrangement. Our DFT code then relaxed all but the semiconductor's middle in r²SCAN (PAW, 480 eV). A barrier joins r²SCAN's Fermi level to the bulk's HSE06 band edges through the electrostatic potential in that middle, with spin–orbit coupling in the valence edge. It and the interface energy are means of the cell's two interfaces. The interface energy is against the bulk semiconductor and the strained contact, whose strain energy is the learned potential's, at the chemical potentials given, which are in the middle of any range that is left free, and against the pure element for any added atoms. That with no reservoir has each cell at the potentials that favour it least, of those that the two crystals allow. A relaxation has settled once its forces are under 0.12 eV/Å and the next step promises under 0.03 eV, or once they are under 0.35 eV/Å and two steps have gained under 0.03 eV.", "check_against_measurements": {"summary": "This method failed its comparison with measurements on such contacts. Against published barriers of 12 compound contacts on Si and Ge, half of them sputtered nitrides and most with one reading, it was 0.30 eV off (root mean square). The difference between two contacts was 0.36 eV off, which is worse than the 0.26 eV of predicting none, and had the right sign in only 7 of 18 pairs that differ by 0.2 eV or more. Three of the nitrides, including the worst miss, had an amorphous layer at the interface, which the calculation lacks, but it fails without them too. SiGe and interface energies are unchecked. So these values are this method's, and aren't known to be a real contact's.", "properties": {}}, "known_limit": "In the comparison with measurements, six of the seven contacts on Ge whose electron barriers were calculated under 0.35 eV measure 0.49 to 0.60 eV. So a low calculated electron barrier on Ge, or a high one for holes, is probably not a real contact's.", "notes": ["with one cell, the barrier is that of the arrangement found, and another search could give a different one", "every interface is clean and at 0 K; the search lets the outer 3 to 4 Å of each crystal mix, which for a reactive metal can take up most or all of the contact, as that may be only 11 Å thick", "the search is short and can miss the lowest arrangement, and the barriers have no image lowering or band bending", "the k-mesh is shifted to leave out the zone's centre, so states at a band's very edge aren't sampled; a negative barrier means that the Fermi level lies in the band, and its size is rough", "VASP supplied the band edges' small steps from the k-mesh to the true extrema, and the spin–orbit shift"], "electron_barrier_eV": 0.55, "hole_barrier_eV": 0.1, "hse06_band_gap_eV": 0.65, "interface_energy_J_per_m2": 1.77, "interface_energy_with_no_reservoir_J_per_m2": 3.2, "values_are": "means over the cells", "cells_without_a_result": 0, "barrier_standard_error_eV": 0.14, "barrier_standard_error_is": "from the 0.14 eV by which such a contact's cells usually scatter", "chemical_potentials_against_the_elements_eV": {"Ge": 0.0, "Zr": -1.6, "B": -0.8}, "cells": [{"contact_face": "(0001)", "contact_strains_percent": [3.5, -0.4], "area_angstrom2": 80.5, "formula": "B72Ge70Zr45", "electron_barrier_eV": 0.55, "hole_barrier_eV": 0.1, "interface_energy_J_per_m2": 1.77, "depth_of_the_deepest_atom_whose_bonding_differs_from_the_bulks_angstrom": 5.8, "k_mesh": [6, 2, 1], "largest_force_eV_per_angstrom": 0.058, "relaxation_settled": true, "thickest_mixed_layer_angstrom": 0.0, "contact_atoms": 117, "contact_atoms_over_3.6_angstrom_from_the_semiconductors": 99, "structure_from_the_learned_potential": {"lattice_angstrom": [[4.013, 4.013, 0.0], [-12.04, 8.027, 0.0], [4.456, -4.155, 35.518]], "species": ["B", "B", "B", "B", "B", "B", "B", "B", "B", "B", "B", "B", "B", "B", "B", "B", "B", "B", "Zr", "Zr", "Zr", "Zr", "Zr", "Zr", "Zr", "Zr", "Zr", "Ge", "Ge", "Ge", "Ge", "Ge", "Ge", "Ge", "Ge", "Ge", "Ge", "Ge", "Ge", "Ge", "Ge", "Ge", "Ge", "Ge", "Ge", "Ge", "Ge", "Ge", "Ge", "Ge", "Ge", "Ge", "Ge", "Ge", "Ge", "Ge", "Ge", "Ge", "Ge", "Ge", "Ge", "Ge", "Ge", "Ge", "Ge", "Ge", "Ge", "Ge", "Ge", "Ge", "Ge", "Ge", "Ge", "Ge", "Ge", "Ge", "Ge", "Ge", "Ge", "Ge", "Ge", "Ge", "Ge", "Ge", "Ge", "Ge", "Ge", "Ge", "Ge", "Ge", "Ge", "Ge", "Ge", "Ge", "Ge", "Ge", "Ge", "Zr", "Zr", "Zr", "Zr", "Zr", "Zr", "Zr", "Zr", "Zr", "B", "B", "B", "B", "B", "B", "B", "B", "B", "B", "B", "B", "B", "B", "B", "B", "B", "B", "Zr", "Zr", "Zr", "Zr", "Zr", "Zr", "Zr", "Zr", "Zr", "B", "B", "B", "B", "B", "B", "B", "B", "B", "B", "B", "B", "B", "B", "B", "B", "B", "B", "Zr", "Zr", "Zr", "Zr", "Zr", "Zr", "Zr", "Zr", "Zr", "B", "B", "B", "B", "B", "B", "B", "B", "B", "B", "B", "B", "B", "B", "B", "B", "B", "B", "Zr", "Zr", "Zr", "Zr", "Zr", "Zr", "Zr", "Zr", "Zr"], "cartesian_positions_angstrom": [[-6.207, 4.822, -11.974], [-3.085, 5.72, -11.974], [-1.735, 7.075, -11.982], [-2.619, 3.949, -12.0], [-4.866, 6.167, -11.964], [0.048, 6.614, -11.996], [-8.442, 7.04, -11.989], [-3.974, 9.294, -11.971], [-0.861, 3.494, -12.012], [-7.087, 8.398, -11.987], [-5.329, 7.943, -11.984], [0.5, 4.851, -12.01], [2.276, 4.387, -12.025], [-7.546, 10.182, -12.004], [-10.232, 7.498, -12.016], [-10.694, 9.265, -12.033], [-9.305, 10.648, -12.032], [-0.405, 1.705, -12.018], [-5.783, 9.744, -10.243], [-1.282, 5.304, -10.312], [-4.369, 4.347, -10.252], [-8.927, 8.844, -10.422], [-3.569, 7.517, -10.287], [0.954, 3.042, -10.425], [-2.149, 2.16, -10.274], [-6.64, 6.601, -10.239], [-8.009, 11.965, -10.208], [-7.736, 9.41, -8.1], [-8.012, 5.801, -7.895], [1.861, 4.192, -8.122], [-3.935, 5.964, -7.948], [0.088, 6.182, -7.968], [-0.123, 2.427, -8.031], [-2.121, 4.031, -8.035], [-6.034, 4.086, -8.028], [-9.975, 7.811, -8.138], [-12.106, 7.781, -6.77], [-5.63, 7.936, -7.923], [-0.005, 1.91, -5.61], [-8.03, 6.674, -5.563], [-8.001, 9.334, -5.575], [-0.008, 6.772, -5.565], [-4.006, 5.343, -5.55], [-6.02, 10.033, -4.257], [-2.007, 6.02, -4.257], [-6.02, 6.02, -4.257], [2.007, 2.007, -4.257], [-2.007, 2.007, -4.257], [-10.033, 8.027, -2.838], [-2.007, 8.027, -2.838], [-6.02, 8.027, -2.838], [2.007, 4.013, -2.838], [-2.007, 4.013, -2.838], [-4.013, 8.027, -1.419], [0.0, 4.013, -1.419], [-4.013, 4.013, -1.419], [-8.027, 8.027, -1.419], [4.013, 4.013, -1.419], [-8.027, 6.02, 0.0], [0.0, 6.02, 0.0], [-4.013, 6.02, 0.0], [-8.027, 10.033, 0.0], [0.0, 2.007, 0.0], [-2.007, 6.02, 1.419], [2.007, 2.007, 1.419], [-2.007, 2.007, 1.419], [-6.02, 6.02, 1.419], [-6.02, 10.033, 1.419], [-2.007, 8.027, 2.838], [2.007, 4.013, 2.838], [-2.007, 4.013, 2.838], [-6.02, 8.027, 2.838], [-10.033, 8.027, 2.838], [0.0, 4.013, 4.257], [-8.027, 8.027, 4.257], [4.013, 4.013, 4.257], [-4.013, 4.013, 4.257], [-4.013, 8.027, 4.257], [-0.052, 6.017, 5.681], [-7.982, 10.024, 5.675], [-0.101, 2.03, 5.728], [-3.949, 6.004, 5.642], [-8.042, 6.021, 5.747], [-10.018, 9.929, 7.07], [-5.911, 5.764, 7.1], [-2.027, 5.914, 7.207], [-6.057, 10.0, 7.345], [-2.183, 2.113, 7.341], [-5.694, 3.807, 8.746], [-10.096, 8.068, 8.78], [-2.749, 4.119, 8.823], [-7.954, 5.478, 9.074], [0.458, 4.769, 9.02], [-5.044, 6.989, 9.061], [2.651, 3.246, 9.053], [-0.253, 2.026, 9.107], [-7.261, 8.497, 9.044], [-1.291, 5.567, 11.154], [-4.423, 4.714, 11.144], [-5.78, 10.034, 11.225], [-8.889, 9.165, 11.213], [-2.199, 2.442, 11.233], [0.058, 0.231, 11.221], [-3.514, 7.804, 11.218], [-6.694, 6.905, 11.277], [0.933, 3.332, 11.298], [-3.989, 2.899, 12.89], [-3.09, 6.013, 12.891], [-2.636, 4.25, 12.894], [-0.874, 3.792, 12.909], [-1.732, 7.363, 12.897], [-5.326, 8.247, 12.911], [-6.21, 5.118, 12.908], [-8.459, 7.353, 12.923], [-7.555, 10.476, 12.924], [2.262, 4.683, 12.924], [0.478, 5.144, 12.923], [-4.865, 6.47, 12.917], [-10.214, 7.811, 12.933], [-7.1, 8.709, 12.933], [1.367, 1.552, 12.938], [-8.0, 5.572, 12.933], [-0.415, 2.009, 12.944], [2.724, 2.908, 12.949], [0.031, 0.226, 14.702], [-8.886, 9.143, 14.7], [-2.201, 2.46, 14.686], [0.921, 3.351, 14.699], [-4.424, 4.683, 14.676], [-1.307, 5.579, 14.676], [-6.655, 6.911, 14.691], [-3.532, 7.802, 14.684], [-5.764, 10.033, 14.695], [-7.553, 10.477, 16.459], [-8.445, 7.354, 16.456], [2.255, 4.682, 16.457], [1.364, 1.56, 16.459], [-3.987, 2.895, 16.449], [-0.867, 3.789, 16.453], [-6.214, 5.122, 16.449], [-3.093, 6.015, 16.447], [-5.322, 8.245, 16.452], [-10.216, 7.813, 16.46], [-7.094, 8.704, 16.457], [-0.408, 2.018, 16.458], [2.714, 2.909, 16.461], [-2.635, 4.246, 16.45], [0.484, 5.14, 16.454], [-4.863, 6.472, 16.45], [-1.742, 7.366, 16.448], [-7.986, 5.581, 16.453], [0.032, 0.229, 18.223], [-8.886, 9.148, 18.222], [-2.197, 2.456, 18.222], [0.924, 3.35, 18.223], [-4.424, 4.683, 18.215], [-1.304, 5.576, 18.219], [-6.654, 6.914, 18.216], [-3.532, 7.805, 18.214], [-5.764, 10.038, 18.219], [-7.554, 10.481, 19.985], [-8.445, 7.36, 19.98], [2.257, 4.681, 19.991], [1.364, 1.562, 19.99], [-3.983, 2.893, 19.985], [-0.864, 3.786, 19.989], [-6.213, 5.125, 19.977], [-3.092, 6.014, 19.98], [-5.322, 8.249, 19.977], [-10.217, 7.818, 19.986], [-7.095, 8.709, 19.981], [-0.405, 2.019, 19.992], [2.715, 2.912, 19.99], [-2.633, 4.242, 19.986], [0.488, 5.138, 19.99], [-4.863, 6.473, 19.978], [-1.741, 7.364, 19.98], [-7.985, 5.585, 19.977], [0.034, 0.234, 21.76], [-8.885, 9.155, 21.752], [-2.195, 2.452, 21.765], [0.925, 3.35, 21.764], [-4.422, 4.679, 21.741], [-1.303, 5.572, 21.753], [-6.656, 6.92, 21.733], [-3.533, 7.806, 21.734], [-5.762, 10.045, 21.74]]}, "structure_relaxed_in_r2scan": {"lattice_angstrom": [[4.013, 4.013, 0.0], [-12.04, 8.027, 0.0], [4.478, -4.152, 35.504]], "species": ["B", "B", "B", "B", "B", "B", "B", "B", "B", "B", "B", "B", "B", "B", "B", "B", "B", "B", "Zr", "Zr", "Zr", "Zr", "Zr", "Zr", "Zr", "Zr", "Zr", "Ge", "Ge", "Ge", "Ge", "Ge", "Ge", "Ge", "Ge", "Ge", "Ge", "Ge", "Ge", "Ge", "Ge", "Ge", "Ge", "Ge", "Ge", "Ge", "Ge", "Ge", "Ge", "Ge", "Ge", "Ge", "Ge", "Ge", "Ge", "Ge", "Ge", "Ge", "Ge", "Ge", "Ge", "Ge", "Ge", "Ge", "Ge", "Ge", "Ge", "Ge", "Ge", "Ge", "Ge", "Ge", "Ge", "Ge", "Ge", "Ge", "Ge", "Ge", "Ge", "Ge", "Ge", "Ge", "Ge", "Ge", "Ge", "Ge", "Ge", "Ge", "Ge", "Ge", "Ge", "Ge", "Ge", "Ge", "Ge", "Ge", "Ge", "Zr", "Zr", "Zr", "Zr", "Zr", "Zr", "Zr", "Zr", "Zr", "B", "B", "B", "B", "B", "B", "B", "B", "B", "B", "B", "B", "B", "B", "B", "B", "B", "B", "Zr", "Zr", "Zr", "Zr", "Zr", "Zr", "Zr", "Zr", "Zr", "B", "B", "B", "B", "B", "B", "B", "B", "B", "B", "B", "B", "B", "B", "B", "B", "B", "B", "Zr", "Zr", "Zr", "Zr", "Zr", "Zr", "Zr", "Zr", "Zr", "B", "B", "B", "B", "B", "B", "B", "B", "B", "B", "B", "B", "B", "B", "B", "B", "B", "B", "Zr", "Zr", "Zr", "Zr", "Zr", "Zr", "Zr", "Zr", "Zr"], "cartesian_positions_angstrom": [[-6.222, 4.814, -11.972], [-3.102, 5.719, -11.974], [-1.75, 7.076, -11.975], [-2.633, 3.947, -11.986], [-4.872, 6.164, -11.966], [0.03, 6.613, -11.986], [-8.452, 7.04, -11.976], [-3.99, 9.291, -11.963], [-0.878, 3.49, -11.993], [-7.094, 8.397, -11.972], [-5.341, 7.94, -11.973], [0.484, 4.847, -11.99], [2.259, 4.38, -11.994], [-7.554, 10.185, -11.974], [-10.235, 7.503, -11.986], [-10.698, 9.267, -11.995], [-9.32, 10.641, -11.993], [-0.419, 1.699, -11.991], [-5.778, 9.734, -10.219], [-1.299, 5.302, -10.282], [-4.405, 4.364, -10.229], [-8.915, 8.844, -10.354], [-3.57, 7.507, -10.256], [0.93, 3.037, -10.359], [-2.193, 2.17, -10.252], [-6.655, 6.585, -10.241], [-8.018, 11.966, -10.18], [-7.837, 9.575, -8.008], [-7.992, 5.837, -7.906], [1.868, 4.179, -8.05], [-3.971, 5.98, -7.926], [0.015, 6.134, -7.95], [-0.158, 2.278, -8.022], [-2.136, 3.995, -8.006], [-6.041, 4.055, -7.944], [-9.986, 7.824, -8.055], [-12.103, 7.821, -6.692], [-5.732, 7.949, -7.885], [-0.0, 1.982, -5.586], [-8.021, 6.612, -5.57], [-8.016, 9.23, -5.531], [-0.005, 6.756, -5.559], [-4.014, 5.335, -5.54], [-6.02, 10.033, -4.257], [-2.007, 6.02, -4.257], [-6.02, 6.02, -4.257], [2.007, 2.007, -4.257], [-2.007, 2.007, -4.257], [-10.033, 8.027, -2.838], [-2.007, 8.027, -2.838], [-6.02, 8.027, -2.838], [2.007, 4.013, -2.838], [-2.007, 4.013, -2.838], [-4.013, 8.027, -1.419], [0.0, 4.013, -1.419], [-4.013, 4.013, -1.419], [-8.027, 8.027, -1.419], [4.013, 4.013, -1.419], [-8.027, 6.02, 0.0], [0.0, 6.02, 0.0], [-4.013, 6.02, 0.0], [-8.027, 10.033, 0.0], [0.0, 2.007, 0.0], [-2.007, 6.02, 1.419], [2.007, 2.007, 1.419], [-2.007, 2.007, 1.419], [-6.02, 6.02, 1.419], [-6.02, 10.033, 1.419], [-2.007, 8.027, 2.838], [2.007, 4.013, 2.838], [-2.007, 4.013, 2.838], [-6.02, 8.027, 2.838], [-10.033, 8.027, 2.838], [0.0, 4.013, 4.257], [-8.027, 8.027, 4.257], [4.013, 4.013, 4.257], [-4.013, 4.013, 4.257], [-4.013, 8.027, 4.257], [-0.044, 6.013, 5.699], [-8.029, 10.026, 5.66], [-0.097, 2.017, 5.709], [-3.966, 6.004, 5.64], [-8.046, 6.014, 5.742], [-10.044, 9.92, 7.086], [-5.936, 5.794, 7.102], [-2.042, 5.955, 7.197], [-6.11, 10.039, 7.283], [-2.148, 2.152, 7.356], [-5.619, 3.795, 8.77], [-10.155, 8.049, 8.79], [-2.756, 4.176, 8.833], [-7.771, 5.485, 9.044], [0.518, 4.8, 9.039], [-5.125, 7.149, 9.019], [2.654, 3.266, 9.055], [-0.166, 2.114, 9.09], [-7.272, 8.656, 9.066], [-1.273, 5.56, 11.151], [-4.396, 4.702, 11.165], [-5.759, 10.048, 11.24], [-8.878, 9.162, 11.224], [-2.173, 2.451, 11.252], [0.083, 0.248, 11.227], [-3.488, 7.821, 11.234], [-6.647, 6.934, 11.297], [0.97, 3.351, 11.334], [-3.97, 2.906, 12.908], [-3.069, 6.02, 12.905], [-2.623, 4.251, 12.918], [-0.858, 3.796, 12.939], [-1.715, 7.369, 12.918], [-5.302, 8.257, 12.943], [-6.189, 5.126, 12.928], [-8.44, 7.36, 12.945], [-7.531, 10.486, 12.942], [2.282, 4.689, 12.952], [0.498, 5.157, 12.953], [-4.844, 6.48, 12.937], [-10.199, 7.815, 12.956], [-7.078, 8.721, 12.956], [1.383, 1.557, 12.962], [-7.974, 5.582, 12.952], [-0.393, 2.018, 12.968], [2.745, 2.918, 12.972], [0.051, 0.232, 14.719], [-8.866, 9.15, 14.712], [-2.188, 2.469, 14.704], [0.939, 3.355, 14.717], [-4.405, 4.692, 14.69], [-1.292, 5.586, 14.693], [-6.638, 6.918, 14.707], [-3.509, 7.805, 14.7], [-5.746, 10.043, 14.708], [-7.54, 10.48, 16.472], [-8.429, 7.359, 16.471], [2.268, 4.687, 16.47], [1.377, 1.563, 16.473], [-3.974, 2.9, 16.463], [-0.852, 3.795, 16.467], [-6.2, 5.129, 16.463], [-3.081, 6.02, 16.463], [-5.307, 8.25, 16.467], [-10.202, 7.818, 16.474], [-7.079, 8.707, 16.472], [-0.394, 2.025, 16.474], [2.729, 2.914, 16.474], [-2.623, 4.251, 16.467], [0.498, 5.145, 16.47], [-4.849, 6.479, 16.463], [-1.729, 7.371, 16.463], [-7.97, 5.587, 16.467], [0.046, 0.231, 18.233], [-8.872, 9.15, 18.233], [-2.185, 2.463, 18.233], [0.936, 3.354, 18.233], [-4.412, 4.688, 18.229], [-1.292, 5.582, 18.231], [-6.64, 6.918, 18.229], [-3.518, 7.809, 18.227], [-5.75, 10.041, 18.232], [-7.542, 10.483, 19.995], [-8.434, 7.36, 19.989], [2.266, 4.683, 19.995], [1.375, 1.565, 19.994], [-3.974, 2.898, 19.993], [-0.856, 3.789, 19.998], [-6.203, 5.128, 19.99], [-3.081, 6.02, 19.994], [-5.312, 8.25, 19.992], [-10.203, 7.821, 19.996], [-7.082, 8.71, 19.989], [-0.396, 2.021, 19.998], [2.726, 2.916, 19.996], [-2.623, 4.248, 19.995], [0.496, 5.14, 19.999], [-4.852, 6.478, 19.989], [-1.73, 7.37, 19.993], [-7.975, 5.586, 19.989], [0.044, 0.231, 21.759], [-8.878, 9.154, 21.751], [-2.183, 2.458, 21.763], [0.935, 3.354, 21.762], [-4.413, 4.682, 21.754], [-1.295, 5.578, 21.76], [-6.642, 6.919, 21.747], [-3.523, 7.81, 21.747], [-5.749, 10.043, 21.751]]}}], "notes_on_the_results": {"notes": ["the search could add or remove atoms at the chemical potentials given, as if from a reservoir, and the interface energy includes what that gained; had the two crystals been their only source, with pure elements left over, the same cells would give 3.20 J/m², or less if those elements reacted in turn"]}, "run_times": ["structure search with the learned potential PET-MAD, 8 runs (141 to 247 atoms): 418 to 1,182 s each on 16 vCPUs (AMD EPYC, Intel Xeon).", "r²SCAN relaxation in our DFT code (187 atoms): 198 s on 16 vCPUs (AMD EPYC).", "r²SCAN single point in our DFT code (187 atoms): 842 s on 16 vCPUs (AMD EPYC)."]}